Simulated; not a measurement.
{"formula": "NpO2(IO3)", "space_group": "Pna2_1", "property": "band gap", "method": {"name": "HSE06, without phonons or spin–orbit coupling", "program": "dft", "known_error": "We have no test on such magnets, and in our tests on four magnetic dioxides of actinides HSE06 missed the measured gap by 0.3 eV on average."}, "notes": ["The least direct gap is taken within one spin.", "HSE06's band edges were sought on its k-mesh, at points where the ground state's bands lie at or near their edges, and where its own levels pointed to a narrower gap. So a place that symmetry doesn't fix is usually taken from those bands, and is only rough.", "Spin–orbit coupling, which is left out, splits a partly filled f shell, and may change this gap markedly.", "Coordinates of k are in the reciprocal axes of the conventional cell.", "The remaining notes are on the crystal's structure and ground state.", "A partly filled 5f shell has several states in r²SCAN, and a calculation can end in one that is up to 0.1 eV per atom above the lowest, with another gap and another ranking of the magnetic orders.", "The ground state's moments on neptunium are the spins alone, without the orbital moments that spin–orbit coupling brings. The real moments on neptunium, and their order, may be quite different, or they may vanish.", "r²SCAN puts the filled 5f levels of neptunium too high and the empty ones too low, so the real gap may be much wider than r²SCAN's, as it was by 1.5 to 2 eV in our tests of three dioxides.", "r²SCAN can choose the wrong magnetic order, or give one to a crystal that really has none."], "caution": "The crystal's structure or ground state is in some doubt; see the notes after the results.", "structure": {"cell": {"a": 13.911, "b": 6.029, "c": 5.582}, "sites": [["Np", "4a", 0.0296, 0.249, 0], ["I", "4a", 0.2184, 0.509, 0.491], ["O", "4a", 0.0126, 1.0062, 0.1931], ["O", "4a", 0.0459, 0.49, 0.7896], ["O", "4a", 0.141, 0.7395, 0.4189], ["O", "4a", 0.1739, 0.3133, 0.2701], ["O", "4a", 0.176, 0.1012, 0.83]], "relaxed_in": "r²SCAN", "starting_structure": "a measured one from the Crystallography Open Database"}, "values": {"band_gap_eV": 3.95, "gap_type": "indirect, but nearly direct", "valence_top_at": "Γ", "conduction_bottom_at": "near k = (0, 0.33, 0)", "least_direct_gap_eV": 3.96, "least_direct_gap_at": "Γ", "band_gap_with_spin_orbit_eV": null}, "ground_state": {"method": "r²SCAN", "program": "dft", "energy_above_hull_meV_per_atom": 2, "band_gap_eV": 1.83, "band_gap_with_spin_orbit_eV": 1.65, "magnetic_order": "ferromagnetic", "kind_of_order_is_decided_in_this_method": false}, "notes_on_the_results": {"notes": ["Both edges belong to the majority spin.", "HSE06 with spin–orbit coupling isn't set up here for magnets. The change that the coupling makes in r²SCAN would leave a gap of 3.77 eV, but what it does to this partly filled shell there needn't hold in HSE06.", "The remaining notes are on the crystal's structure and ground state.", "The magnetic order is undecided, since the lowest states are too close to rank with confidence."]}, "run_times": {"this_property": ["HSE06 single point with band energies, 2 runs (28 atoms, 18 k-points, bands at 8 k-points, spin-polarised): 15 to 51 min each on 16 vCPUs (AMD EPYC).", "PBEsol+U single point, 2 runs (28 atoms, 8 k-points, spin-polarised): 40 to 86 s each on 4 vCPUs (AMD EPYC).", "PBEsol+U single point (28 atoms, 8 k-points, spin-polarised): 1.9 min on 16 vCPUs (AMD EPYC).", "PBEsol+U search for the lowest filling of the orbitals (28 atoms, 8 k-points, spin-polarised, light settings): 8.8 min on 4 vCPUs (AMD EPYC).", "Together these used 19 vCPU-hours."]}}